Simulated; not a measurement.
{"conductor": "NiAl (CsCl type)", "space_group": "Pm-3m (221)", "shape": "a free-standing (111) film with both faces ending in Al", "atoms_in_the_bare_cut's_repeat": "Al5Ni4", "cover_on_the_upper_face": "O", "nominal_thickness_nm_at_r²SCAN's_lattice": 0.74, "series": ["The (111) films of NiAl (CsCl type) with both faces ending in Al, with O on the upper face", "Covers on the 0.74 nm (111) film of NiAl (CsCl type) with both faces ending in Al"], "about": "The ballistic conductance counts the channels that are open along the current, with the atoms at rest. It's the most that this perfect periodic structure could pass, with ideal contacts, and isn't a resistivity: a real line conducts far less once it's longer than a mean free path, and roughness can scatter its surface's states most.", "method": "Plane-wave PAW DFT in VASP, in r²SCAN, PBEsol and RPBE, at 450 eV, with the datasets O, Al and Ni, about 13 Å of vacuum and no dipole correction. The structure is r²SCAN's, and in PBEsol and RPBE it's scaled evenly to that method's own bulk volume, without being relaxed again. The self-consistent run, which gives the work function, has a Gaussian smearing of 0.06 eV, and k-points that span 60 Å or more. In its fixed potential we took the bands and their slopes at 2906 k-points in r²SCAN, on a mesh that is 3 times as fine near the Fermi level. Our own script then continued each level linearly across its cell of that mesh, found the chemical potential at 300 K, and averaged the number of open channels over the electrons' energies. The bulk's values are calculated likewise, along the same direction. The nominal thickness is that of a layer that holds the conductor's atoms at the bulk's mean volume for an atom. The adsorption energy is over the bare film and half of a molecule of O2, at 0 K and with no zero-point energy, so a negative one binds. 1 fΩ m² is 10⁻¹⁵ Ω m², and one quantum is 77.5 µS.", "structure_found_by": "It's a flat cut through the crystal. It keeps r²SCAN's bulk lattice along its plane, in the shortest repeat. PBEsol relaxed all its atoms, both as cut and from a shaken start with no symmetry. The shaken one ended no lower, to within 5 meV, so r²SCAN then relaxed the other. Longer repeats and other packings weren't searched, so it needn't be the lowest form, and a real film might reconstruct or break up. One O atom in each repeat was then set on the upper face at 6 places in turn, and the whole film was shaken and relaxed in PBEsol. Those ended up to 0.00 eV apart, and r²SCAN relaxed the lowest, in any symmetry that it nearly had and that cost it no energy. Other coverages, other orders and starts beneath the face weren't tried. The cover has one atom in each repeat of the bare film, or 7.1 per nm². It's perfectly ordered, so it changes the bands but scatters nothing. Its atoms lie 4.0 Å apart, in rows that are 3.5 Å apart and run at 0° to [10-1] and 90° to [1-21]. r²SCAN's relaxation has 0.1 eV of smearing, and k-points that span 40 Å or more. With those it also tried a start with parallel moments and one with mixed signs. No moment of 0.1 μB stayed that lowers the cell by 3 meV, so the final runs start with no spin.", "tests": "Our sums gave free electrons' exact conductance within 1% in one, two and three dimensions, but they can miscount at a node or a small gap, usually upwards, unless the mesh there is very fine. Several metals' bulk conductances are within about 1% of those that a second code, our DFT code, gave by another method, and CoSi's and CuAl2's within 3%. A finer mesh moved most tested bulks' by at most about 1%. In seven films, of Cu, Ru, Mo, NiAl, MoP, CoSi and NbAs, a cutoff of 600 eV, 5 Å more vacuum, denser k-points or a finer mesh for the bands moved r²SCAN's conductance by at most 1.1%, its excess energy by 0.4% and its work function by 0.03 eV (0.7%). ", "lab_check": "The conductance hasn't been checked against measurements. The work functions missed our check, on 24 clean faces of ten elements, in films of 1.5 nm or more, against Derry, Kern and Worth's recommended values (as arXiv:1902.07811 quotes them). On average r²SCAN's were 0.28 eV (5.9%) off, PBEsol's 0.20 eV (4.2%) and RPBE's 0.41 eV (8.7%), mostly too low, where our mark was 5%. Their changes between faces were 38 to 43% off, against a mark of 35%, though about 89% had the right sign.", "results": {"r²SCAN": {"ballistic_conductance_along": {"[10-1]": {"in_quanta_of_2e2_over_h_per_nm_of_width": 4.46, "per_area_of_the_cross_section_per_fOhm_m2": 0.465, "the_bulk's_per_fOhm_m2": 1.03, "over_the_bulk's": 0.452, "over_the_bare_film's": 0.494, "quanta_with_the_chemical_potential_shifted_by_eV": {"-0.2": 5.48, "-0.1": 4.56, "+0.1": 6.1, "+0.2": 6.86}, "conductivity_over_the_bulk's_if_all_states_had_one_lifetime": 0.365}, "[1-21]": {"in_quanta_of_2e2_over_h_per_nm_of_width": 4.71, "per_area_of_the_cross_section_per_fOhm_m2": 0.491, "the_bulk's_per_fOhm_m2": 1.05, "over_the_bulk's": 0.469, "over_the_bare_film's": 0.522, "quanta_with_the_chemical_potential_shifted_by_eV": {"-0.2": 5.12, "-0.1": 4.64, "+0.1": 6.04, "+0.2": 6.93}, "conductivity_over_the_bulk's_if_all_states_had_one_lifetime": 0.413}}, "density_of_states_at_the_chemical_potential_per_eV_and_atom_of_the_conductor": 0.265, "the_bulk's_density_of_states": 0.391, "mean_of_the_two_faces'_work_functions_eV": 3.91, "adsorption_energy_eV_per_atom": -3.0}, "PBEsol": {"lengths_scaled_by": 1.0003, "ballistic_conductance_along": {"[10-1]": {"in_quanta_of_2e2_over_h_per_nm_of_width": 4.59, "per_area_of_the_cross_section_per_fOhm_m2": 0.478, "the_bulk's_per_fOhm_m2": 1.03, "over_the_bulk's": 0.463, "over_the_bare_film's": 0.479, "quanta_with_the_chemical_potential_shifted_by_eV": {"-0.2": 5.62, "-0.1": 4.67, "+0.1": 6.65, "+0.2": 6.33}, "conductivity_over_the_bulk's_if_all_states_had_one_lifetime": 0.363}, "[1-21]": {"in_quanta_of_2e2_over_h_per_nm_of_width": 4.94, "per_area_of_the_cross_section_per_fOhm_m2": 0.515, "the_bulk's_per_fOhm_m2": 1.05, "over_the_bulk's": 0.491, "over_the_bare_film's": 0.519, "quanta_with_the_chemical_potential_shifted_by_eV": {"-0.2": 5.27, "-0.1": 4.81, "+0.1": 6.6, "+0.2": 6.55}, "conductivity_over_the_bulk's_if_all_states_had_one_lifetime": 0.421}}, "density_of_states_at_the_chemical_potential_per_eV_and_atom_of_the_conductor": 0.299, "the_bulk's_density_of_states": 0.401, "mean_of_the_two_faces'_work_functions_eV": 3.99, "adsorption_energy_eV_per_atom": -3.01}, "RPBE": {"lengths_scaled_by": 1.0186, "ballistic_conductance_along": {"[10-1]": {"in_quanta_of_2e2_over_h_per_nm_of_width": 4.7, "per_area_of_the_cross_section_per_fOhm_m2": 0.481, "the_bulk's_per_fOhm_m2": 0.997, "over_the_bulk's": 0.483, "over_the_bare_film's": 0.483, "quanta_with_the_chemical_potential_shifted_by_eV": {"-0.2": 5.65, "-0.1": 4.68, "+0.1": 6.96, "+0.2": 6.04}, "conductivity_over_the_bulk's_if_all_states_had_one_lifetime": 0.377}, "[1-21]": {"in_quanta_of_2e2_over_h_per_nm_of_width": 5.08, "per_area_of_the_cross_section_per_fOhm_m2": 0.52, "the_bulk's_per_fOhm_m2": 1.01, "over_the_bulk's": 0.513, "over_the_bare_film's": 0.526, "quanta_with_the_chemical_potential_shifted_by_eV": {"-0.2": 5.27, "-0.1": 4.83, "+0.1": 6.92, "+0.2": 6.43}, "conductivity_over_the_bulk's_if_all_states_had_one_lifetime": 0.437}}, "density_of_states_at_the_chemical_potential_per_eV_and_atom_of_the_conductor": 0.341, "the_bulk's_density_of_states": 0.425, "mean_of_the_two_faces'_work_functions_eV": 3.92, "adsorption_energy_eV_per_atom": -2.56}}, "agreement_on_the_conductance_per_area": {"[10-1]": {"range_across_methods_as_percent_of_their_mean": 4, "it_is": "below the bulk's in every method"}, "[1-21]": {"range_across_methods_as_percent_of_their_mean": 6, "it_is": "below the bulk's in every method"}}, "inside_the_film": {"about": "In r²SCAN. The shares of the conductance along [10-1] weigh each state by its projections on the atoms' spheres, which favour d orbitals.", "layers": 9, "spacings_of_the_top_layers_in_the_bulk_and_here_A": [[0.826, 0.983], [0.826, 0.494], [0.826, 0.932]], "the_cover": {"atoms_per_nm2": 7.1, "height_over_the_conductor's_highest_atom_A": 0.35, "bonds_within_1.25_times_its_shortest_A": {"Al": [1.88, 2.07, 2.24], "Ni": [1.99]}, "percent_of_the_conductance": 2.6}, "percent_of_the_conductance_by_layer_from_the_top": [["Al", 2.2], ["Ni", 18.2], ["Al", 1.7], ["Ni", 22.0], ["Al", 2.1], ["Ni", 25.7], ["Al", 2.8], ["Ni", 19.4], ["Al", 3.4]]}, "structure_in_r²SCAN": {"repeat_A": [[4.0469, 0.0, 0.0], [2.0234, 3.5047, 0.0]], "currents'_directions": {"[10-1]": [1.0, 0.0, 0.0], "[1-21]": [0.0, -1.0, 0.0]}, "atoms_A": [["Al", 1.996, 1.141, 7.595], ["Ni", 4.004, 2.318, 8.385], ["Al", -0.012, -0.036, 9.073], ["Ni", 2.038, 1.114, 10.037], ["Al", 4.093, 2.267, 10.758], ["Ni", 0.108, -0.11, 11.662], ["Al", 2.115, 1.095, 12.593], ["Ni", 4.077, 2.318, 13.087], ["Al", 0.185, -0.101, 14.071], ["O", 1.214, 1.431, 14.421]]}, "run_times": ["r²SCAN relaxation of a bulk crystal, in VASP, 4 runs (1 to 2 atoms): 11 to 28 s each on 16 vCPUs (AMD EPYC).", "r²SCAN bands of a bulk crystal, in VASP (2 atoms): 209 s on 16 vCPUs (AMD EPYC).", "PBEsol relaxation of a bulk crystal, in VASP, 4 runs (1 to 2 atoms): 6 to 8 s each on 16 vCPUs (AMD EPYC).", "PBEsol bands of a bulk crystal, in VASP (2 atoms): 84 s on 16 vCPUs (AMD EPYC).", "RPBE relaxation of a bulk crystal, in VASP, 4 runs (1 to 2 atoms): 6 to 10 s each on 16 vCPUs (AMD EPYC).", "RPBE bands of a bulk crystal, in VASP (2 atoms): 85 s on 16 vCPUs (AMD EPYC).", "PBEsol relaxation of a film, in VASP, 9 runs (9 to 10 atoms): 65 to 1,127 s each on 16 vCPUs (AMD EPYC, Intel Xeon).", "r²SCAN relaxation of a film, in VASP, 2 runs (9 to 10 atoms): 140 to 672 s each on 16 vCPUs (AMD EPYC).", "r²SCAN single point of a film, in VASP, 5 runs (9 to 10 atoms): 95 to 886 s each on 16 vCPUs (AMD EPYC, Intel Xeon).", "r²SCAN bands of a film, in VASP, 2 runs (9 to 10 atoms): 1,631 to 8,015 s each on 16 vCPUs (AMD EPYC, Intel Xeon).", "r²SCAN single point of a bulk crystal, in VASP, 2 runs (1 to 2 atoms): 20 to 50 s each on 16 vCPUs (AMD EPYC, Intel Xeon).", "PBEsol bands of a film, in VASP, 2 runs (9 to 10 atoms): 1,213 to 5,408 s each on 16 vCPUs (AMD EPYC, Intel Xeon).", "PBEsol single point of a bulk crystal, in VASP, 2 runs (1 to 2 atoms): 5 to 26 s each on 16 vCPUs (AMD EPYC, Intel Xeon).", "RPBE bands of a film, in VASP, 2 runs (9 to 10 atoms): 677 to 4,330 s each on 16 vCPUs (AMD EPYC, Intel Xeon).", "RPBE single point of a bulk crystal, in VASP, 2 runs (1 to 2 atoms): 25 to 37 s each on 16 vCPUs (AMD EPYC, Intel Xeon).", "PBEsol relaxation of a film, in VASP, which ended unfinished, 2 runs (10 atoms): 1,241 to 1,511 s each on 16 vCPUs (AMD EPYC).", "r²SCAN relaxation of a molecule, in VASP, 2 runs (2 atoms): 24 to 63 s each on 16 vCPUs (AMD EPYC).", "r²SCAN single point of a molecule, in VASP (2 atoms): 34 s on 16 vCPUs (AMD EPYC).", "PBEsol single point of a film, in VASP (9 atoms): 51 s on 16 vCPUs (Intel Xeon).", "PBEsol relaxation of a molecule, in VASP, 2 runs (2 atoms): 14 to 30 s each on 16 vCPUs (AMD EPYC).", "PBEsol single point of a molecule, in VASP (2 atoms): 14 s on 16 vCPUs (AMD EPYC).", "RPBE single point of a film, in VASP (9 atoms): 43 s on 16 vCPUs (Intel Xeon).", "RPBE relaxation of a molecule, in VASP, 2 runs (2 atoms): 17 to 28 s each on 16 vCPUs (AMD EPYC).", "RPBE single point of a molecule, in VASP (2 atoms): 13 s on 16 vCPUs (AMD EPYC)."]}